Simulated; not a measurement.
{"formula": "FeCo6Ga3", "space_group": "P2_1/m", "property": "magnetic ground state among collinear orders", "method": {"name": "r²SCAN", "program": "dft", "known_error": "On metals of V to Ni other than oxides and halides in our tests, it told rightly whether a magnet has a net moment or is an antiferromagnet in 82 of 96, made strong magnets' net moments 14% too large on average, and gave moments to 13 of 22 that have no magnetic order. Its competing phases and elements may have used any of our builds. Put on one zero, their energies agreed within 0.13 meV per atom in nine of ten, but about one magnetic run in fifty ended in another state."}, "notes": ["The moments are spins alone, and a site's is that within a sphere whose radius is about 0.4 of its atom's shortest bond.", "A label such as Co1 counts that element's sites, in the structure's order.", "The polarisation is averaged over about 0.1 eV.", "Moments that are too large can reverse the polarisation's sign, as they do in iron.", "r²SCAN puts the magnetic metals Cr, Fe and Co too low in energy beside many of their compounds, so one that has been made can seem unstable, most of all where that element is among its competing phases.", "In our tests r²SCAN made most magnetic metals' net moments too large, a few by over half. A weak moment can be several times too large, and even a large one may not be real."], "caution": "Some of these results are doubtful; see the notes after them.", "structure": {"cell": {"a": 6.975, "b": 4.037, "c": 8.573, "beta": 106.34}, "sites": [["Fe", "2e", 0.0487, 0.25, 0.4007], ["Co", "2e", 0.1396, 0.25, 0.6966], ["Co", "2e", 0.3399, 0.25, 0.2983], ["Co", "2e", 0.5528, 0.25, 0.8979], ["Co", "2e", 0.7576, 0.25, 0.5062], ["Co", "2e", 0.8472, 0.25, 0.801], ["Co", "2e", 0.9572, 0.25, 0.1014], ["Ga", "2e", 0.2505, 0.25, -0.0007], ["Ga", "2e", 0.4482, 0.25, 0.6006], ["Ga", "2e", 0.6535, 0.25, 0.2016]], "relaxed_in": "r²SCAN", "starting_structure": "a calculated one from the Alexandria database"}, "values": {"magnetic_order": "ferromagnetic", "kind_of_order_is_decided_in_this_method": true, "net_moment_μB_per_formula_unit": 11.25, "magnetisation_T": 1.13, "site_moments_μB": {"Fe": 3.04, "Co1": 1.49, "Co2": 1.41, "Co3": 0.94, "Co4": 1.5, "Co5": 2.23, "Co6": 1.55, "Ga1": -0.04, "Ga2": -0.05, "Ga3": -0.05}, "spin_polarisation_at_fermi_level_percent": 25, "list_of_orders": [{"order": "parallel spins", "energy_meV_per_magnetic_atom": 0}, {"order": "spins opposed in none of the Co3–Co5 pairs at 2.42 Å, none of the Co1–Fe pairs at 2.43 Å, all of the Co5–Co6 pairs at 2.47 Å and none of the Co3–Co3 pairs at 2.90 Å", "energy_meV_per_magnetic_atom": 24}, {"order": "spins opposed in none of the Co3–Co5 pairs at 2.42 Å, none of the Co1–Fe pairs at 2.43 Å, none of the Co5–Co6 pairs at 2.47 Å and all of the Co3–Co3 pairs at 2.90 Å", "energy_meV_per_magnetic_atom": 24}, {"order": "spins opposed in all of the Co3–Co5 pairs at 2.42 Å, none of the Co1–Fe pairs at 2.43 Å, none of the Co5–Co6 pairs at 2.47 Å and none of the Co3–Co3 pairs at 2.90 Å", "energy_meV_per_magnetic_atom": 143}]}, "ground_state": {"method": "r²SCAN", "program": "dft", "energy_above_hull_meV_per_atom": 28}, "notes_on_the_results": {"notes": ["By their coarse meshes of k-points, the list's energies can be several meV off.", "This is the lowest state found from 46 collinear starts. The list's distances and energies, per Fe or Co atom, are from rougher runs with fewer k-points, on the structure relaxed from parallel spins. With the two compared states relaxed and with the full k-points, the best other state lies 19.2 meV per Fe or Co atom higher. The list leaves out further states, from +25 up."]}}